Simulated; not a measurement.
{"series": "The Rh–Zr system: Hall coefficients", "what_changes": "the structure, and the share of Zr where the formulas differ", "about": "These values are gathered from the members' own records, and the series may have further members that aren't given here. A pair of members is compared in the methods that have both. The methods disagree on it if two put it in opposite orders, each by more than any stated margin, and it's otherwise too close to tell if one is within that margin. Signs are counted likewise. A percentage is null where the mean size is within the margin. Agreement between methods doesn't show that they're right.", "quantities": [{"quantity": "the mean weak-field Hall coefficient at 295 K, for equal mean free paths, in 1e-10 m³/C", "methods_and_checks": ["Plane-wave PAW DFT, on perfect crystals at zero pressure, some of which may really be disordered, or stable only at another pressure or temperature. The main method is r²SCAN. Every method takes the main one's 0 K lattice. The transport is semiclassical, and the scattering isn't calculated: all states are assumed to have equal paths. The mean is a third of the Hall tensor's trace, and is negative for electrons. Our Hall coefficients missed their lab check, which was fixed beforehand for equal paths. In 15 nonmagnetic compounds at room temperature, two of them silicides and none an aluminide, the main method's differed from the measured ones by a median 59%, with one sign wrong, and 5 of 14 elements' signs were wrong too. For equal times the compounds' differed by 57%, with no sign wrong. With the phonons' own scattering they differed by 39%, with no sign wrong, in the 14 that gave a value. Most of the measurements are of films or were read off figures, and three doubtful ones were left out. Other studies of three of our worst misses, which we looked for only afterwards, differ from those used by up to tenfold and lie nearer to ours, so these figures may overstate our errors up to twofold."], "members": [{"member": "ZrRh3 (Pm-3m)", "r²SCAN": 1.15, "PBEsol": 1.29, "LAK": 1.07, "HSE06": 1.36, "r²SCAN with spin–orbit coupling": 1.21}, {"member": "Zr3Rh5 (Cmcm)", "note": "In HSE06 the program warned of a possible lower state, with a gap or unpaired spins, though true metals can get that warning too. None was searched for. For a field along at least one axis, the Hall coefficient's sign depends on the scattering. In r²SCAN its bands' parts of the mean Hall coefficient for equal paths nearly cancel, so unequal scattering could change even its sign. In r²SCAN, LAK and r²SCAN with spin–orbit coupling the Hall tensor's terms change sharply with energy, which our row of energies may not resolve, so at 295 K it may be 10% off or more.", "r²SCAN": 0.371, "PBEsol": 0.441, "LAK": 0.377, "HSE06": 1.21, "r²SCAN with spin–orbit coupling": 0.325}, {"member": "Zr2Rh (I4/mcm)", "note": "In HSE06 the program warned of a possible lower state, with a gap or unpaired spins, though true metals can get that warning too. None was searched for. Its lattice has imaginary harmonic phonons at 295 K in r²SCAN, of up to 8.6i meV. Whether the real crystal keeps this structure wasn't calculated. In r²SCAN its bands' parts of the mean Hall coefficient for equal paths nearly cancel, so unequal scattering could change even its sign.", "r²SCAN": 0.388, "PBEsol": 0.214, "LAK": 0.721, "HSE06": 0.468, "r²SCAN with spin–orbit coupling": 0.321}], "agreement": {"margin": 0.05, "all methods": {"on_each_member's_sign": {"agree": 3, "disagree": 0}, "on_each_pair's_order": {"agree": 2, "disagree": 1}}, "PBEsol against r²SCAN": {"on_each_member's_sign": {"agree": 3, "disagree": 0}, "on_each_pair's_order": {"agree": 2, "disagree": 0, "too_close_to_tell": 1}, "mean_difference": 0.012, "mean_absolute_difference_as_percent_of_the_mean_size": 20.1, "mean_absolute_difference_in_changes_between_members_as_percent_of_their_mean_size": 40.3}, "LAK against r²SCAN": {"on_each_member's_sign": {"agree": 3, "disagree": 0}, "on_each_pair's_order": {"agree": 2, "disagree": 0, "too_close_to_tell": 1}, "mean_difference": 0.0863, "mean_absolute_difference_as_percent_of_the_mean_size": 21.9, "mean_absolute_difference_in_changes_between_members_as_percent_of_their_mean_size": 53.0}, "HSE06 against r²SCAN": {"on_each_member's_sign": {"agree": 3, "disagree": 0}, "on_each_pair's_order": {"agree": 2, "disagree": 0, "too_close_to_tell": 1}, "mean_difference": 0.376, "mean_absolute_difference_as_percent_of_the_mean_size": 59.1, "mean_absolute_difference_in_changes_between_members_as_percent_of_their_mean_size": 97.4}, "r²SCAN with spin–orbit coupling against r²SCAN": {"on_each_member's_sign": {"agree": 3, "disagree": 0}, "on_each_pair's_order": {"agree": 2, "disagree": 0, "too_close_to_tell": 1}, "mean_difference": -0.0177, "mean_absolute_difference_as_percent_of_the_mean_size": 9.1, "mean_absolute_difference_in_changes_between_members_as_percent_of_their_mean_size": 16.3}}}, {"quantity": "the mean weak-field Hall coefficient at 295 K, for equal relaxation times, in 1e-10 m³/C", "methods_and_checks": ["Plane-wave PAW DFT, on perfect crystals at zero pressure, some of which may really be disordered, or stable only at another pressure or temperature. The main method is r²SCAN. Every method takes the main one's 0 K lattice. The transport is semiclassical, and the scattering isn't calculated: all states are assumed to have equal times. The mean is a third of the Hall tensor's trace, and is negative for electrons. Our Hall coefficients missed their lab check, which was fixed beforehand for equal paths. In 15 nonmagnetic compounds at room temperature, two of them silicides and none an aluminide, the main method's differed from the measured ones by a median 59%, with one sign wrong, and 5 of 14 elements' signs were wrong too. For equal times the compounds' differed by 57%, with no sign wrong. With the phonons' own scattering they differed by 39%, with no sign wrong, in the 14 that gave a value. Most of the measurements are of films or were read off figures, and three doubtful ones were left out. Other studies of three of our worst misses, which we looked for only afterwards, differ from those used by up to tenfold and lie nearer to ours, so these figures may overstate our errors up to twofold."], "members": [{"member": "ZrRh3 (Pm-3m)", "r²SCAN": 1.81, "PBEsol": 1.85, "LAK": 1.82, "HSE06": 1.97, "r²SCAN with spin–orbit coupling": 1.85}, {"member": "Zr3Rh5 (Cmcm)", "note": "In HSE06 the program warned of a possible lower state, with a gap or unpaired spins, though true metals can get that warning too. None was searched for. For a field along at least one axis, the Hall coefficient's sign depends on the scattering. In r²SCAN its bands' parts of the mean Hall coefficient for equal paths nearly cancel, so unequal scattering could change even its sign. In r²SCAN, LAK and r²SCAN with spin–orbit coupling the Hall tensor's terms change sharply with energy, which our row of energies may not resolve, so at 295 K it may be 10% off or more.", "r²SCAN": 3.01, "PBEsol": 2.96, "LAK": 2.83, "HSE06": 3.39, "r²SCAN with spin–orbit coupling": 3.32}, {"member": "Zr2Rh (I4/mcm)", "note": "In HSE06 the program warned of a possible lower state, with a gap or unpaired spins, though true metals can get that warning too. None was searched for. Its lattice has imaginary harmonic phonons at 295 K in r²SCAN, of up to 8.6i meV. Whether the real crystal keeps this structure wasn't calculated. In r²SCAN its bands' parts of the mean Hall coefficient for equal paths nearly cancel, so unequal scattering could change even its sign.", "r²SCAN": 0.227, "PBEsol": -0.293, "LAK": 0.666, "HSE06": 0.642, "r²SCAN with spin–orbit coupling": 0.267}], "agreement": {"margin": 0.05, "all methods": {"on_each_member's_sign": {"agree": 2, "disagree": 1}, "on_each_pair's_order": {"agree": 3, "disagree": 0}}, "PBEsol against r²SCAN": {"on_each_member's_sign": {"agree": 2, "disagree": 1}, "on_each_pair's_order": {"agree": 3, "disagree": 0}, "mean_difference": -0.177, "mean_absolute_difference_as_percent_of_the_mean_size": 12.1, "mean_absolute_difference_in_changes_between_members_as_percent_of_their_mean_size": 20.1}, "LAK against r²SCAN": {"on_each_member's_sign": {"agree": 3, "disagree": 0}, "on_each_pair's_order": {"agree": 3, "disagree": 0}, "mean_difference": 0.0897, "mean_absolute_difference_as_percent_of_the_mean_size": 12.5, "mean_absolute_difference_in_changes_between_members_as_percent_of_their_mean_size": 22.2}, "HSE06 against r²SCAN": {"on_each_member's_sign": {"agree": 3, "disagree": 0}, "on_each_pair's_order": {"agree": 3, "disagree": 0}, "mean_difference": 0.318, "mean_absolute_difference_as_percent_of_the_mean_size": 18.9, "mean_absolute_difference_in_changes_between_members_as_percent_of_their_mean_size": 9.2}, "r²SCAN with spin–orbit coupling against r²SCAN": {"on_each_member's_sign": {"agree": 3, "disagree": 0}, "on_each_pair's_order": {"agree": 3, "disagree": 0}, "mean_difference": 0.13, "mean_absolute_difference_as_percent_of_the_mean_size": 7.7, "mean_absolute_difference_in_changes_between_members_as_percent_of_their_mean_size": 9.7}}}, {"quantity": "the transverse magnetoresistance at 295 K, in 10 T and for a path of 10 nm, in %", "methods_and_checks": ["Plane-wave PAW DFT, on perfect crystals at zero pressure, some of which may really be disordered, or stable only at another pressure or temperature. The main method is r²SCAN. Every method takes the main one's 0 K lattice. The transport is semiclassical, and the scattering isn't calculated: all states are assumed to have equal paths. It's a mean over three axes at right angles, and has no lab check."], "members": [{"member": "ZrRh3 (Pm-3m)", "r²SCAN": 0.4, "PBEsol": 0.51, "LAK": 0.36, "HSE06": 0.3, "r²SCAN with spin–orbit coupling": 0.29}, {"member": "Zr3Rh5 (Cmcm)", "note": "In HSE06 the program warned of a possible lower state, with a gap or unpaired spins, though true metals can get that warning too. None was searched for.", "r²SCAN": 1.8, "PBEsol": 1.8, "LAK": 1.7, "HSE06": 1.6, "r²SCAN with spin–orbit coupling": 2.3}, {"member": "Zr2Rh (I4/mcm)", "note": "In HSE06 the program warned of a possible lower state, with a gap or unpaired spins, though true metals can get that warning too. None was searched for. Its lattice has imaginary harmonic phonons at 295 K in r²SCAN, of up to 8.6i meV. Whether the real crystal keeps this structure wasn't calculated.", "r²SCAN": 2.1, "PBEsol": 2.4, "LAK": 2.0, "HSE06": 1.8, "r²SCAN with spin–orbit coupling": 2.0}], "agreement": {"margin": 0.01, "all methods": {"on_each_member's_sign": {"agree": 3, "disagree": 0}, "on_each_pair's_order": {"agree": 2, "disagree": 1}}, "PBEsol against r²SCAN": {"on_each_member's_sign": {"agree": 3, "disagree": 0}, "on_each_pair's_order": {"agree": 3, "disagree": 0}, "mean_difference": 0.137, "mean_absolute_difference_as_percent_of_the_mean_size": 9.5, "mean_absolute_difference_in_changes_between_members_as_percent_of_their_mean_size": 17.6}, "LAK against r²SCAN": {"on_each_member's_sign": {"agree": 3, "disagree": 0}, "on_each_pair's_order": {"agree": 3, "disagree": 0}, "mean_difference": -0.08, "mean_absolute_difference_as_percent_of_the_mean_size": 5.6, "mean_absolute_difference_in_changes_between_members_as_percent_of_their_mean_size": 3.5}, "HSE06 against r²SCAN": {"on_each_member's_sign": {"agree": 3, "disagree": 0}, "on_each_pair's_order": {"agree": 3, "disagree": 0}, "mean_difference": -0.2, "mean_absolute_difference_as_percent_of_the_mean_size": 14.0, "mean_absolute_difference_in_changes_between_members_as_percent_of_their_mean_size": 11.8}, "r²SCAN with spin–orbit coupling against r²SCAN": {"on_each_member's_sign": {"agree": 3, "disagree": 0}, "on_each_pair's_order": {"agree": 2, "disagree": 1}, "mean_difference": 0.0967, "mean_absolute_difference_as_percent_of_the_mean_size": 16.5, "mean_absolute_difference_in_changes_between_members_as_percent_of_their_mean_size": 35.9}}}]}